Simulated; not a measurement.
{"formula": "Mg2FeO3", "space_group": "Cm", "property": "band gap and magnetic moments under pressure", "method": {"name": "r²SCAN+U (U = 2.5 eV on Fe), from cells of slightly less and more volume with the shape and atoms relaxed, at 0 K", "program": "dft", "known_error": "In our tests of r²SCAN on nine mostly stiff crystals without moments, the gap's dE/d ln V was on average 1.0 eV from the measured one and its dE/dP 7 meV per GPa, though a soft crystal's error per GPa can be many times that, and those tests say nothing of a magnet's slopes."}, "notes": ["The remaining notes are on the crystal's structure and ground state.", "In our tests on oxides, the gap in r²SCAN with a U missed measured ones by 0.5 eV on average, and was about as often too wide as too narrow.", "r²SCAN+U can choose the wrong magnetic order, or give one to a crystal that really has none.", "With a U, an order of the d orbitals can distort a crystal far more than it really does."], "caution": "Some of these results are doubtful; see the notes after them.", "values": {"gap_slope_with_pressure_meV_per_GPa": null, "gap_slope_with_log_volume_eV": null, "least_direct_gap_slope_with_log_volume_eV": null, "log_moment_slope_with_log_volume": 0.03, "hydrostatic_bulk_modulus_GPa": 170}, "structure": {"cell": {"a": 5.225, "b": 8.972, "c": 5.249, "beta": 110.29}, "sites": [["Mg", "2a", 0, 0, 0], ["Mg", "2a", 0.4919, 0, 0.508], ["Mg", "4b", 0.4928, 0.3323, 0.4969], ["Fe", "4b", 0.4888, 0.1681, 0.0002], ["O", "2a", 0.2298, 0, 0.7391], ["O", "2a", 0.7399, 0, 0.2454], ["O", "4b", 0.2429, 0.1623, 0.2642], ["O", "4b", 0.252, 0.3345, 0.7441]], "relaxed_in": "r²SCAN+U (U = 2.5 eV on Fe)", "starting_structure": "a calculated one from the Alexandria database"}, "ground_state": {"method": "r²SCAN+U", "program": "dft", "energy_above_hull_meV_per_atom": 14, "band_gap_eV": 2.99, "magnetic_order": "antiferromagnetic"}, "notes_on_the_results": {"notes": ["With 2% less and more volume (steps of 0.02 in ln V), and the shape and atoms relaxed, in the same magnetic order, the pressure changes by +3.54 and −3.25 GPa, which is a bulk modulus of 170 GPa. Each 1% of volume changes a by 0.36%, b by 0.32% and c by 0.34%, and the angles too.", "The r²SCAN+U gap changes by +53 meV when squeezed and by −120 meV when stretched. Those make no single slope. The squeezed side alone gives a dE/d ln V of −2.63 eV and the stretched side −6.02, and neither counts as a result.", "The least direct gap changes by +53 meV when squeezed and by −120 meV when stretched. Those make no single slope. The squeezed side alone gives a dE/d ln V of −2.63 eV and the stretched side −6.02, and neither counts as a result.", "The integral of the spin density's size, which is 0.66 μB per atom, changes by −0.06% when squeezed and by +0.05% when stretched, so d ln m/d ln V is 0.03.", "The remaining notes are on the crystal's structure and ground state.", "The crystal's relaxation began in space group C2/m with 12 atoms in the primitive cell, and didn't keep that symmetry.", "The lowest calculated mixture of competing phases rests on the fitted energy of Fe, with which that metal's compounds are usually off by 0.1 eV for each of its atoms, and seldom by over 0.3. Alloys and other metal-rich compounds of Fe are left out in r²SCAN+U, and one of them might lower the mixture."]}, "run_times": {"this_property": ["r²SCAN+U relaxation in a fixed cell, 7 runs (24 atoms, 168 k-points, spin-polarised): from 46 s (4 steps) to 3.9 min (5 steps) on 16 vCPUs, summing to 12 min.", "r²SCAN+U single point with band energies, 3 runs (24 atoms, 168 k-points, bands at 68 k-points, spin-polarised): 24 to 44 s each on 16 vCPUs, summing to 1.8 min.", "Together these used 3.6 vCPU-hours."]}}